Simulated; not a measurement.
{"series": "Ions by the loss of OH from RhFₙ(OH), in the gas", "what_changes": "the number of F ligands, n", "about": "These values are gathered from the members' own records, and the series may have further members that aren't given here. A pair of members is compared in the methods that have both. The methods disagree on it if two put it in opposite orders, each by more than any stated margin, and it's otherwise too close to tell if one is within that margin. Signs are counted likewise. A percentage is null where the mean size is within the margin. Agreement between methods doesn't show that they're right.", "quantities": [{"quantity": "the threshold at 0 K of dissociative attachment, with the electron on what is lost, in eV", "methods_and_checks": ["A threshold is the least energy that an electron has to bring for the parts at rest, with no barrier or resonance calculated, and a negative one means that the step gives out energy. Single points in PySCF, in a triple-zeta basis with diffuse functions (quadruple zeta for CCSD(T)), on ωB97X-D3(BJ) structures, with a shared spin–orbit shift and, unless the value is vertical, zero-point energy. A member may never have been made. Each ion has the lowest form that any start reached. Other isomers weren't searched for, and may lie lower. Thresholds of attachment aren't checked against measurements."], "members": [{"member": "e⁻ + Rh(OH) → Rh + OH⁻", "note": "The doublet of Rh lies too close to its quartet to be sure of its spin. One determinant may give only part of the spin–orbit lowering of the free Rh, so thresholds that produce it may be too high.", "ωB97M-V": 1.51, "PBE0-D3(BJ)": 1.34, "r²SCAN-D4": 1.44, "B2GP-PLYP-D3(BJ)": 1.22, "CCSD(T)": 1.24}, {"member": "e⁻ + RhF(OH) → RhF + OH⁻", "note": "In r²SCAN-D4, RhF slid away from the electronic state that it started in.", "ωB97M-V": 1.59, "PBE0-D3(BJ)": 1.85, "r²SCAN-D4": 1.95, "B2GP-PLYP-D3(BJ)": 1.66, "CCSD(T)": 1.72}, {"member": "e⁻ + RhF2(OH) → RhF2 + OH⁻", "ωB97M-V": 0.11, "PBE0-D3(BJ)": 0.41, "r²SCAN-D4": 0.88, "B2GP-PLYP-D3(BJ)": 0.27, "CCSD(T)": 0.27}], "agreement": {"margin": 0.05, "all methods": {"on_each_member's_sign": {"agree": 3, "disagree": 0}, "on_each_pair's_order": {"agree": 3, "disagree": 0}}, "PBE0-D3(BJ) against ωB97M-V": {"on_each_member's_sign": {"agree": 3, "disagree": 0}, "on_each_pair's_order": {"agree": 3, "disagree": 0}, "mean_difference": 0.13, "mean_absolute_difference_as_percent_of_the_mean_size": 22.7, "mean_absolute_difference_in_changes_between_members_as_percent_of_their_mean_size": 31.8}, "r²SCAN-D4 against ωB97M-V": {"on_each_member's_sign": {"agree": 3, "disagree": 0}, "on_each_pair's_order": {"agree": 3, "disagree": 0}, "mean_difference": 0.353, "mean_absolute_difference_as_percent_of_the_mean_size": 37.4, "mean_absolute_difference_in_changes_between_members_as_percent_of_their_mean_size": 56.8}, "B2GP-PLYP-D3(BJ) against ωB97M-V": {"on_each_member's_sign": {"agree": 3, "disagree": 0}, "on_each_pair's_order": {"agree": 3, "disagree": 0}, "mean_difference": -0.02, "mean_absolute_difference_as_percent_of_the_mean_size": 16.2, "mean_absolute_difference_in_changes_between_members_as_percent_of_their_mean_size": 30.4}, "CCSD(T) against ωB97M-V": {"on_each_member's_sign": {"agree": 3, "disagree": 0}, "on_each_pair's_order": {"agree": 3, "disagree": 0}, "mean_difference": 0.00667, "mean_absolute_difference_as_percent_of_the_mean_size": 17.4, "mean_absolute_difference_in_changes_between_members_as_percent_of_their_mean_size": 29.1}}}, {"quantity": "the threshold at 0 K of dissociative ionisation, in eV", "methods_and_checks": ["A threshold is the least energy that an electron has to bring for the parts at rest, with no barrier or resonance calculated, and a negative one means that the step gives out energy. Single points in PySCF, in a triple-zeta basis with diffuse functions (quadruple zeta for CCSD(T)), on ωB97X-D3(BJ) structures, with a shared spin–orbit shift and, unless the value is vertical, zero-point energy. A member may never have been made. Each ion has the lowest form that any start reached. Other isomers weren't searched for, and may lie lower. The check that follows covers only the members that are marked as within it. On 16 measured thresholds of dissociative ionisation (of halomethanes, three hydrides and three carbonyls), ωB97M-V is off by a mean of 0.25 eV (2.1%), which passes the limit of 3% that was set beforehand, as do its trends."], "members": [{"member": "e⁻ + Rh(OH) → Rh⁺ + OH + 2 e⁻", "note": "One determinant may give only part of the spin–orbit lowering of the free Rh⁺, so thresholds that produce it may be too high.", "ωB97M-V": 10.33, "PBE0-D3(BJ)": 10.44, "r²SCAN-D4": 10.76, "B2GP-PLYP-D3(BJ)": 10.35, "CCSD(T)": 10.45}, {"member": "e⁻ + RhF(OH) → RhF⁺ + OH + 2 e⁻", "ωB97M-V": 12.46, "PBE0-D3(BJ)": 12.49, "r²SCAN-D4": 12.57, "B2GP-PLYP-D3(BJ)": 12.56, "CCSD(T)": 12.61}, {"member": "e⁻ + RhF2(OH) → RhF2⁺ + OH + 2 e⁻", "ωB97M-V": 12.6, "PBE0-D3(BJ)": 12.67, "r²SCAN-D4": 12.99, "B2GP-PLYP-D3(BJ)": 12.77, "CCSD(T)": 12.87}], "agreement": {"margin": 0.05, "all methods": {"on_each_member's_sign": {"agree": 3, "disagree": 0}, "on_each_pair's_order": {"agree": 3, "disagree": 0}}, "PBE0-D3(BJ) against ωB97M-V": {"on_each_member's_sign": {"agree": 3, "disagree": 0}, "on_each_pair's_order": {"agree": 3, "disagree": 0}, "mean_difference": 0.07, "mean_absolute_difference_as_percent_of_the_mean_size": 0.6, "mean_absolute_difference_in_changes_between_members_as_percent_of_their_mean_size": 3.5}, "r²SCAN-D4 against ωB97M-V": {"on_each_member's_sign": {"agree": 3, "disagree": 0}, "on_each_pair's_order": {"agree": 3, "disagree": 0}, "mean_difference": 0.31, "mean_absolute_difference_as_percent_of_the_mean_size": 2.6, "mean_absolute_difference_in_changes_between_members_as_percent_of_their_mean_size": 14.1}, "B2GP-PLYP-D3(BJ) against ωB97M-V": {"on_each_member's_sign": {"agree": 3, "disagree": 0}, "on_each_pair's_order": {"agree": 3, "disagree": 0}, "mean_difference": 0.0967, "mean_absolute_difference_as_percent_of_the_mean_size": 0.8, "mean_absolute_difference_in_changes_between_members_as_percent_of_their_mean_size": 6.6}, "CCSD(T) against ωB97M-V": {"on_each_member's_sign": {"agree": 3, "disagree": 0}, "on_each_pair's_order": {"agree": 3, "disagree": 0}, "mean_difference": 0.18, "mean_absolute_difference_as_percent_of_the_mean_size": 1.5, "mean_absolute_difference_in_changes_between_members_as_percent_of_their_mean_size": 6.6}}}, {"quantity": "the threshold at 0 K of dissociative attachment, with the electron on what remains, in eV", "methods_and_checks": ["A threshold is the least energy that an electron has to bring for the parts at rest, with no barrier or resonance calculated, and a negative one means that the step gives out energy. Single points in PySCF, in a triple-zeta basis with diffuse functions (quadruple zeta for CCSD(T)), on ωB97X-D3(BJ) structures, with a shared spin–orbit shift and, unless the value is vertical, zero-point energy. A member may never have been made. Each ion has the lowest form that any start reached. Other isomers weren't searched for, and may lie lower. Thresholds of attachment aren't checked against measurements."], "members": [{"member": "e⁻ + Rh(OH) → Rh⁻ + OH", "note": "One determinant may give only part of the spin–orbit lowering of the free Rh⁻, so thresholds that produce it may be too high.", "ωB97M-V": 2.21, "PBE0-D3(BJ)": 2.0, "r²SCAN-D4": 2.04, "B2GP-PLYP-D3(BJ)": 1.98, "CCSD(T)": 1.88}, {"member": "e⁻ + RhF(OH) → RhF⁻ + OH", "note": "The methods disagree on the spin of RhF⁻: the doublet is lower in ωB97M-V, by up to 0.05 eV. The relaxed RhF⁻ is taken as the quartet in every method. In r²SCAN-D4, RhF⁻ slid away from the electronic state that it started in.", "ωB97M-V": 2.21, "PBE0-D3(BJ)": 2.14, "r²SCAN-D4": 2.14, "B2GP-PLYP-D3(BJ)": 2.13, "CCSD(T)": 2.15}, {"member": "e⁻ + RhF2(OH) → RhF2⁻ + OH", "ωB97M-V": -0.69, "PBE0-D3(BJ)": -0.44, "r²SCAN-D4": -0.07, "B2GP-PLYP-D3(BJ)": -0.63, "CCSD(T)": -0.62}], "agreement": {"margin": 0.05, "all methods": {"on_each_member's_sign": {"agree": 3, "disagree": 0}, "on_each_pair's_order": {"agree": 2, "disagree": 0, "too_close_to_tell": 1}}, "PBE0-D3(BJ) against ωB97M-V": {"on_each_member's_sign": {"agree": 3, "disagree": 0}, "on_each_pair's_order": {"agree": 2, "disagree": 0, "too_close_to_tell": 1}, "mean_difference": -0.01, "mean_absolute_difference_as_percent_of_the_mean_size": 10.4, "mean_absolute_difference_in_changes_between_members_as_percent_of_their_mean_size": 15.9}, "r²SCAN-D4 against ωB97M-V": {"on_each_member's_sign": {"agree": 3, "disagree": 0}, "on_each_pair's_order": {"agree": 2, "disagree": 0, "too_close_to_tell": 1}, "mean_difference": 0.127, "mean_absolute_difference_as_percent_of_the_mean_size": 16.8, "mean_absolute_difference_in_changes_between_members_as_percent_of_their_mean_size": 27.2}, "B2GP-PLYP-D3(BJ) against ωB97M-V": {"on_each_member's_sign": {"agree": 3, "disagree": 0}, "on_each_pair's_order": {"agree": 2, "disagree": 0, "too_close_to_tell": 1}, "mean_difference": -0.0833, "mean_absolute_difference_as_percent_of_the_mean_size": 7.2, "mean_absolute_difference_in_changes_between_members_as_percent_of_their_mean_size": 10.0}, "CCSD(T) against ωB97M-V": {"on_each_member's_sign": {"agree": 3, "disagree": 0}, "on_each_pair's_order": {"agree": 2, "disagree": 0, "too_close_to_tell": 1}, "mean_difference": -0.107, "mean_absolute_difference_as_percent_of_the_mean_size": 9.0, "mean_absolute_difference_in_changes_between_members_as_percent_of_their_mean_size": 13.8}}}]}